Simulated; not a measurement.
{"material": "amorphous SiO₂/largely crystalline HfO₂ with an oxide layer of 75% W and 25% Lu", "family": "dipole layers between amorphous silica and largely crystalline hafnia", "design": {"dopant": "Lu", "codopant": "W", "share": 75}, "added_cations_1e14_per_cm2": {"Lu": 1.81, "W": 5.44}, "method": "Learned potentials made this structure. NEP89 quenched the two films, and PET-MAD relaxed them, and then, with every mass set to 25 u, melted the middle of the stack at 5000 K, held it at 3200 K for 4.5 ps, cooled it to 1400 K in 9 ps and then to 100 K, and relaxed it. r²SCAN at 500 eV (PAW, Γ point, dipole correction) then relaxed it for up to 12 steps, towards 0.12 eV/Å. Atoms tagged 0 stayed where the potentials put them, and those tagged 2 moved as one body. The undoped stacks' and crystalline oxides' values were calculated beforehand in the DFT code, with the same PAW files. A threshold shift is the vacuum step of a blank, which is the same stack with a layer of HfO₂, less this stack's.", "check_against_measurements": "This method missed its check: for six elements, differences between mean shifts were 0.32 V off, where 0.25 was allowed and predicting no change gives 0.44. That supports a large change's direction, and not its size. The other quantities are unchecked. No measured shift was compared for Lu. No measured shift was compared for W.", "limits": "There is no silicon channel, gate metal or fixed charge, and the layer was put at the interface by hand. The potentials have no explicit long-range electrostatics. PET-MAD's energies favour large dipoles more than r²SCAN's do, so it probably exaggerates differences between layers. The slab's free faces can set its gap. The melt's height is fixed by an assumed volume for each oxide, which the added thickness mostly repeats.", "note": "This is one small glass. Its step scatters from glass to glass by 0.6 to 1.2 V, depending on the layer, so only the mean of many is a prediction. A state's shares are as the DFT code divides it among the atoms, and another division would give other shares.", "zero_of_the_shifts": "The blank only adds HfO₂ to HfO₂, which should shift nothing, yet its vacuum step lies 0.26 ± 0.05 V from that of the stack with no layer, for an unknown cause. So the zero of these shifts is unsure by about that much, and those from the blank were mostly more negative than the measured ones. This layer's mean shift is negative from the blank and positive from the stack with no layer, so the calculation doesn't show which way it moves a threshold.", "threshold_shift_of_all_cells_V": {"mean": -0.038, "standard_error": 0.074, "cells": 126, "mean_from_the_stack_with_no_layer": 0.243}, "r2SCAN": {"vacuum_step_hafnia_less_silica_eV": -1.015, "slab_gap_eV": 2.825, "highest_filled_state_shares": {"Si": 0.0, "O": 0.95, "Hf": 0.04, "W": 0.0, "Lu": 0.0}, "lowest_empty_state_shares": {"Si": 0.01, "O": 0.39, "Hf": 0.0, "W": 0.59, "Lu": 0.01}, "threshold_shift_V": -0.226, "largest_force_left_eV_per_angstrom": 0.566, "dopants": {"Lu": {"effective_coordination_number": 5.35, "oxygen_bond_angstrom": 2.221, "share_of_its_oxygens_on_Si": 0.38, "share_of_its_oxygens_on_Hf": 0.08}, "W": {"effective_coordination_number": 4.25, "oxygen_bond_angstrom": 1.814, "share_of_its_oxygens_on_Si": 0.12, "share_of_its_oxygens_on_Hf": 0.44}}, "Si_O_Si_bridges": 45, "oxygens_on_one_Si": 6, "O_O_bonds": 0}, "structure_from_the_learned_potentials": {"cell_angstrom": [10.5, 10.5, 30.0], "elements": "Si Si O O O O Si Si O Si Si Si O O Si O O O O O Si Si Si O Si Si O O Si Si O Si O O O O O Si Si O O O O O O O O O O O Si O Si O O O Si O O O Si O O O O O O O O Si Si O O O O O Hf Hf Hf O O O Hf O O O O O Hf O Hf O Hf O O O O Hf O O Hf O Hf Hf Hf O O Hf Hf O Hf O O O O O Hf O O O O O Hf Hf Hf O Hf O Hf O O O O O O Hf O O O O O Hf O Hf O O O O O O O W W W O O O O W O W O O O O O O W O O Lu Lu O", "tags": "11101110100010000010101010011111000100001110011001001010010111100110010111211111121212222121212112221222111211222212111221212112221111222222112111111111111111111111111111111", "positions_angstrom": [[1.983, 10.004, 12.429], [8.117, 1.121, 9.024], [1.823, 5.65, 9.338], [2.651, 1.291, 7.032], [3.192, 8.955, 12.908], [8.29, 9.216, 12.234], [4.128, 7.945, 12.044], [8.625, 1.405, 5.923], [7.722, 6.655, 12.262], [2.862, 2.906, 6.963], [1.826, 6.92, 8.316], [10.411, 3.842, 5.873], [3.67, 6.437, 12.383], [6.499, 3.457, 7.196], [7.624, 4.631, 7.24], [4.256, 3.054, 6.041], [7.015, 5.874, 6.416], [8.949, 10.359, 5.5], [5.733, 8.275, 12.443], [7.37, 8.236, 5.374], [9.519, 9.389, 13.327], [3.783, 0.12, 7.07], [2.284, 4.112, 9.656], [3.461, 9.398, 6.039], [7.257, 8.075, 11.701], [7.291, 8.768, 8.581], [8.755, 1.414, 7.566], [9.117, 4.694, 13.11], [0.09, 3.968, 13.104], [7.805, 3.846, 9.978], [7.755, 2.359, 13.229], [2.896, 4.994, 12.413], [2.096, 7.242, 5.169], [6.136, 8.044, 7.691], [7.091, 1.838, 5.437], [3.167, 4.214, 11.009], [9.135, 4.276, 6.786], [0.604, 6.722, 5.657], [6.324, 7.329, 6.227], [3.176, 3.6, 8.421], [9.002, 1.807, 16.299], [0.497, 9.328, 12.674], [7.236, 2.374, 9.574], [7.843, 4.937, 8.804], [9.776, 2.42, 5.291], [7.273, 8.101, 10.077], [1.677, 8.322, 9.106], [1.421, 3.504, 6.456], [3.222, 7.095, 7.492], [9.477, 1.167, 10.017], [3.409, 7.758, 6.014], [8.639, 8.682, 7.622], [7.63, 5.082, 12.604], [4.869, 7.239, 5.505], [3.975, 8.26, 10.467], [10.0, 7.893, 5.392], [8.78, 8.806, 5.973], [2.228, 10.185, 10.811], [7.026, 10.352, 8.829], [7.045, 4.369, 11.279], [10.306, 2.51, 10.543], [0.264, 10.314, 16.761], [1.178, 2.91, 9.775], [5.224, 0.85, 6.845], [3.758, 9.966, 8.531], [9.374, 3.782, 10.273], [3.523, 4.147, 13.641], [0.204, 5.249, 5.036], [0.657, 6.54, 7.274], [2.906, 9.228, 9.694], [5.748, 2.313, 6.324], [9.34, 0.363, 14.057], [0.988, 2.562, 17.323], [6.241, 2.438, 21.35], [7.948, 2.472, 24.958], [5.165, 9.992, 16.772], [7.372, 5.71, 19.266], [4.858, 4.166, 20.85], [5.001, 7.714, 20.742], [6.386, 4.77, 13.648], [2.86, 1.017, 16.109], [2.698, 5.976, 24.952], [10.288, 7.856, 20.812], [10.389, 2.474, 24.901], [8.898, 9.604, 21.07], [7.95, 5.97, 24.954], [2.691, 9.475, 24.956], [10.343, 7.727, 22.945], [9.094, 7.724, 24.531], [0.996, 4.232, 19.483], [6.507, 9.471, 23.431], [1.044, 2.409, 21.292], [9.095, 0.721, 24.533], [0.946, 6.003, 21.317], [7.62, 4.218, 23.142], [6.674, 7.771, 19.428], [8.691, 4.065, 19.236], [3.841, 0.723, 24.531], [5.093, 0.722, 22.947], [7.622, 0.719, 23.145], [2.228, 2.555, 19.634], [5.094, 7.721, 22.944], [3.841, 7.724, 24.528], [3.844, 4.224, 24.533], [10.24, 0.7, 20.889], [7.154, 6.907, 15.106], [8.357, 6.34, 17.517], [1.258, 5.976, 23.425], [7.624, 9.503, 19.568], [6.272, 5.843, 21.15], [6.508, 5.97, 23.43], [7.621, 7.723, 23.143], [5.093, 4.222, 22.948], [10.345, 0.723, 22.945], [0.927, 9.529, 21.326], [10.39, 5.976, 24.898], [2.325, 5.849, 19.648], [1.212, 7.53, 19.35], [3.709, 2.319, 21.018], [2.371, 7.727, 23.137], [2.373, 0.726, 23.14], [4.041, 7.133, 18.867], [6.507, 2.469, 23.431], [7.521, 2.451, 19.779], [1.255, 9.476, 23.426], [9.003, 2.435, 21.138], [4.883, 0.586, 20.814], [10.385, 9.476, 24.901], [1.258, 2.475, 23.428], [2.696, 2.475, 24.957], [3.508, 4.151, 19.291], [3.923, 9.394, 20.513], [6.419, 0.676, 19.378], [6.216, 3.953, 19.351], [5.132, 9.471, 24.899], [9.095, 4.22, 24.529], [5.138, 2.471, 24.905], [5.14, 5.975, 24.904], [7.943, 9.472, 24.964], [2.372, 4.225, 23.142], [3.736, 6.005, 21.093], [10.016, 4.354, 20.813], [10.344, 4.221, 22.943], [0.621, 8.468, 17.712], [9.498, 8.68, 18.871], [0.565, 3.407, 14.512], [6.7, 0.218, 14.622], [2.49, 5.813, 17.465], [0.076, 2.62, 12.134], [4.386, 7.475, 15.918], [6.306, 9.468, 21.302], [3.602, 0.049, 17.346], [10.274, 1.327, 17.547], [7.952, 1.457, 14.665], [7.68, 8.919, 16.705], [4.658, 2.141, 14.464], [0.916, 0.901, 19.185], [10.438, 7.291, 16.367], [8.532, 7.457, 16.123], [2.572, 9.121, 17.529], [5.383, 3.699, 14.791], [8.93, 1.01, 18.928], [3.717, 1.125, 18.803], [6.813, 2.932, 15.611], [5.899, 5.845, 17.74], [2.132, 0.864, 13.197], [1.255, 5.034, 12.565], [4.238, 6.256, 17.21], [4.475, 4.543, 16.087], [9.219, 8.322, 14.474], [2.377, 2.386, 14.482], [5.968, 8.738, 15.156], [9.006, 6.208, 20.552]]}, "structure_after_r2SCAN": {"cell_angstrom": [10.5, 10.5, 30.0], "elements": "Si Si O O O O Si Si O Si Si Si O O Si O O O O O Si Si Si O Si Si O O Si Si O Si O O O O O Si Si O O O O O O O O O O O Si O Si O O O Si O O O Si O O O O O O O O Si Si O O O O O Hf Hf Hf O O O Hf O O O O O Hf O Hf O Hf O O O O Hf O O Hf O Hf Hf Hf O O Hf Hf O Hf O O O O O Hf O O O O O Hf Hf Hf O Hf O Hf O O O O O O Hf O O O O O Hf O Hf O O O O O O O W W W O O O O W O W O O O O O O W O O Lu Lu O", "tags": "11101110100010000010101010011111000100001110011001001010010111100110010111211111121212222121212112221222111211222212111221212112221111222222112111111111111111111111111111111", "positions_angstrom": [[2.018, 9.861, 12.478], [8.119, 1.112, 9.019], [1.826, 5.649, 9.338], [2.651, 1.291, 7.032], [3.25, 8.838, 12.911], [8.365, 9.08, 12.184], [4.178, 7.844, 12.032], [8.625, 1.405, 5.923], [7.777, 6.567, 12.278], [2.862, 2.906, 6.963], [1.826, 6.92, 8.316], [10.411, 3.842, 5.873], [3.726, 6.329, 12.346], [6.499, 3.457, 7.196], [7.624, 4.631, 7.24], [4.256, 3.054, 6.041], [7.015, 5.874, 6.416], [8.949, 10.359, 5.5], [5.801, 8.135, 12.427], [7.37, 8.236, 5.374], [9.595, 9.23, 13.285], [3.783, 0.12, 7.07], [2.269, 4.105, 9.643], [3.461, 9.398, 6.039], [7.31, 7.969, 11.653], [7.291, 8.768, 8.581], [8.755, 1.414, 7.566], [9.16, 4.575, 13.065], [0.152, 3.889, 13.061], [7.793, 3.825, 9.962], [7.808, 2.221, 13.196], [2.917, 4.895, 12.424], [2.096, 7.242, 5.169], [6.136, 8.044, 7.691], [7.091, 1.838, 5.437], [3.144, 4.138, 10.995], [9.135, 4.276, 6.786], [0.604, 6.722, 5.657], [6.324, 7.329, 6.227], [3.176, 3.6, 8.421], [9.101, 1.205, 16.304], [0.579, 9.055, 12.664], [7.226, 2.359, 9.55], [7.843, 4.937, 8.804], [9.776, 2.42, 5.291], [7.324, 8.037, 10.041], [1.703, 8.317, 9.122], [1.421, 3.504, 6.456], [3.222, 7.095, 7.492], [9.476, 1.143, 9.999], [3.409, 7.758, 6.014], [8.639, 8.682, 7.622], [7.677, 4.986, 12.599], [4.869, 7.239, 5.505], [4.016, 8.227, 10.464], [10.0, 7.893, 5.392], [8.78, 8.806, 5.973], [2.269, 10.142, 10.871], [7.026, 10.352, 8.829], [7.041, 4.339, 11.27], [10.311, 2.487, 10.5], [0.546, 9.517, 16.505], [1.135, 2.928, 9.68], [5.224, 0.85, 6.845], [3.758, 9.966, 8.531], [9.351, 3.75, 10.293], [3.508, 4.027, 13.642], [0.204, 5.249, 5.036], [0.657, 6.54, 7.274], [2.938, 9.213, 9.718], [5.748, 2.313, 6.324], [9.544, 0.282, 13.834], [1.268, 1.736, 16.5], [6.783, 1.766, 21.068], [8.466, 1.805, 24.683], [5.684, 9.471, 16.566], [7.852, 5.026, 19.051], [5.372, 3.534, 20.582], [5.526, 7.1, 20.508], [6.46, 4.612, 13.66], [3.616, 0.787, 15.897], [3.216, 5.31, 24.677], [10.769, 7.225, 20.519], [10.908, 1.808, 24.626], [9.433, 8.886, 20.651], [8.468, 5.304, 24.678], [3.21, 8.809, 24.681], [10.862, 7.06, 22.67], [9.613, 7.057, 24.256], [1.505, 3.599, 19.173], [7.026, 8.805, 23.156], [1.568, 1.746, 21.026], [9.614, 0.054, 24.258], [1.455, 5.321, 21.046], [8.139, 3.551, 22.867], [7.193, 7.067, 19.219], [9.188, 3.394, 18.986], [4.36, 0.056, 24.256], [5.612, 0.055, 22.672], [8.141, 0.052, 22.87], [2.774, 1.967, 19.427], [5.612, 7.054, 22.669], [4.36, 7.058, 24.253], [4.362, 3.557, 24.258], [10.749, 0.037, 20.581], [7.689, 6.353, 15.112], [8.899, 5.718, 17.408], [1.776, 5.31, 23.15], [8.134, 8.822, 19.126], [6.789, 5.158, 20.908], [7.026, 5.304, 23.155], [8.14, 7.056, 22.868], [5.612, 3.555, 22.673], [10.863, 0.056, 22.67], [1.431, 8.915, 21.032], [10.909, 5.309, 24.623], [2.821, 5.254, 19.438], [1.8, 6.996, 19.202], [4.255, 1.738, 20.79], [2.89, 7.06, 22.862], [2.891, 0.059, 22.865], [4.557, 6.537, 18.67], [7.025, 1.802, 23.156], [8.032, 1.758, 19.497], [1.774, 8.809, 23.151], [9.524, 1.752, 20.852], [5.418, -0.082, 20.565], [10.904, 8.809, 24.626], [1.777, 1.808, 23.153], [3.215, 1.809, 24.682], [4.003, 3.578, 18.971], [4.416, 8.745, 20.332], [6.906, -0.001, 19.085], [6.709, 3.278, 19.073], [5.651, 8.805, 24.624], [9.613, 3.553, 24.254], [5.657, 1.805, 24.63], [5.659, 5.309, 24.629], [8.461, 8.805, 24.689], [2.891, 3.558, 22.867], [4.251, 5.349, 20.855], [10.534, 3.686, 20.532], [10.863, 3.554, 22.668], [1.32, 7.617, 17.374], [10.106, 7.911, 18.446], [0.579, 3.299, 14.467], [6.951, -0.084, 14.472], [2.771, 5.71, 17.221], [0.166, 2.564, 12.067], [4.999, 6.966, 15.718], [6.83, 8.828, 21.016], [4.131, -0.388, 17.055], [10.648, 0.586, 17.183], [8.122, 1.22, 14.567], [8.036, 8.344, 16.876], [4.856, 1.949, 13.897], [1.349, 0.513, 18.765], [10.827, 6.758, 15.888], [9.001, 6.955, 16.148], [2.991, 8.744, 17.063], [5.535, 3.348, 14.627], [9.432, 0.236, 18.711], [4.172, 0.47, 18.652], [6.878, 2.563, 15.572], [6.314, 5.217, 17.442], [2.072, 0.674, 13.345], [1.277, 4.997, 12.557], [4.674, 5.737, 16.966], [4.496, 3.983, 15.987], [9.131, 8.311, 14.521], [2.404, 2.255, 14.578], [6.614, 8.309, 14.989], [9.523, 5.53, 20.294]]}, "run_times": ["melt and quench of 2 cells with the learned potential PET-MAD, 64 runs (173 atoms): 2,756 to 6,761 s each on 4 vCPUs (AMD EPYC, Intel Xeon).", "r²SCAN relaxation, 127 runs (173 atoms): 136 to 1,190 s each on 16 vCPUs (AMD EPYC, Intel Xeon).", "HSE06 single point, 4 runs (173 atoms): 491 to 932 s each on 16 vCPUs (AMD EPYC, Intel Xeon)."]}